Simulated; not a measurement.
{"formula": "NiAsP", "space_group": "P2_13", "property": "relaxed structure and formation energy", "method": {"name": "r²SCAN", "program": "dft", "known_error": "On compounds other than oxides and halides in our tests, it missed measured formation enthalpies by 0.06 eV per atom and volumes by 1.6% on average. Its competing phases and elements may have used any of our builds. Put on one zero, their energies agreed within 0.13 meV per atom in nine of ten, but about one magnetic run in fifty ended in another state."}, "notes": ["A learned potential took the relaxation's first steps, and DFT finished it. No distortion of lower symmetry was looked for, except any that an order of spins or orbitals brings, so the crystal may be unstable against one.", "The hull is built from a list of measured and predicted phases of these elements, in the same method. Most of those were relaxed by a learned potential and then loosely by DFT, which in a few left the potential's cell as it was.", "In our tests the cohesive energies of 22 transition metals missed by 0.4 eV per atom on average, and a compound carries its elements' errors in proportion.", "The states at the Fermi level are averaged over about 0.1 eV."], "structure": {"cell": {"a": 5.595}, "sites": [["Ni", "4a", 0.0096, 0.0096, 0.0096], ["As", "4a", 0.381, 0.381, 0.381], ["P", "4a", 0.619, 0.619, 0.619]], "relaxed_in": "r²SCAN", "before_relaxation": {"source": "a calculated one from the Open Quantum Materials Database", "space_group": "P2_13", "cell": {"a": 5.611}, "sites": [["Ni", "4a", 0.0101, 0.0101, 0.0101], ["As", "4a", 0.3806, 0.3806, 0.3806], ["P", "4a", 0.6207, 0.6207, 0.6207]]}}, "values": {"formation_energy_eV_per_atom": -0.326, "energy_above_hull_meV_per_atom": 32, "cohesive_energy_eV_per_atom": 3.96, "band_gap_eV": 0.0, "states_at_fermi_level_per_eV_per_atom": 0.14, "unenhanced_sommerfeld_coefficient_mJ_per_K2_per_mol_of_atoms": 0.34, "density_g_per_cm3": 6.24, "volume_Å3_per_atom": 14.6, "magnetic_order": "none", "dimensions_of_bonding": 3, "is_polar": false, "nearest_neighbours_Å": {"Ni–P": 2.28, "As–P": 2.31}, "neighbours": {"Ni": "3 P at 2.28 Å and 3 As at 2.38 Å [NiP₃As₃ octahedron, angles 85 to 97°]", "As": "1 P at 2.31 Å and 3 Ni at 2.38 Å", "P": "3 Ni at 2.28 Å and 1 As at 2.31 Å"}, "shortest_distances_of_other_pairs_Å": {"Ni–Ni": 3.88}, "lowest_mixture_of_other_formulas": [{"formula": "NiAs2", "space_group": "Pnnm", "share_of_atoms": 0.5, "formation_energy_eV_per_atom": -0.28, "structure_is_from": "the Materials Project"}, {"formula": "NiP2", "space_group": "Pnnm", "share_of_atoms": 0.5, "formation_energy_eV_per_atom": -0.436, "structure_is_by_analogy": true}], "energy_above_that_mixture_meV_per_atom": 32}, "notes_on_the_results": {"notes": ["Through its 3 P, Ni shares corners with 6 Ni (Ni–P–Ni 117°). That count leaves out As.", "The formation energy is relative to ferromagnetic fcc Ni, black As (not its usual form) and black P (measured enthalpies usually start from red P or else from white P, which lies higher).", "Another structure of this formula, one from Alexandria in space group P2_1/c, lies 15 meV per atom below the crystal. That structure has a formation energy of −0.341 eV per atom and 15.0 Å³ per atom, and is listed with 12 atoms in its primitive cell. On its own mesh of k-points, that structure's gap is zero in r²SCAN.", "The NiP₂ in the mixture lies 20 meV per atom below a measured form, which is in space group C2/c (COD 1526196).", "No lower state came from starting with parallel spins.", "It has no gap, as the valence and conduction bands overlap, by at least 0.22 eV."]}, "run_times": {"relaxation_and_ground_state": ["The learned potential PET-OMat, first guess at the structure, which DFT may not use (12 atoms): 7 s on 4 vCPUs (AMD EPYC).", "r²SCAN single point, 5 runs (12 atoms): from 7 s (250 k-points, light settings) to 16 s (250 k-points, spin-polarised, light settings) on 4 vCPUs (Intel Xeon), summing to 61 s.", "r²SCAN relaxation (12 atoms, 250 k-points, 4 steps): 6 s on 16 vCPUs (Intel Xeon).", "r²SCAN single point with band energies, 2 runs (12 atoms, 250 k-points): 8 s (bands at 98 k-points) and 10 s (bands at 250 k-points) on 16 vCPUs (AMD EPYC).", "r²SCAN single point with band energies, 2 runs (12 atoms, 250 k-points): 14 s (bands at 15 k-points) and 15 s (bands at 17 k-points) on 4 vCPUs (Intel Xeon).", "Together these used 13 vCPU-minutes."]}}